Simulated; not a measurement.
{"formula": "C6H21BN3P", "space_group": "Cc", "property": "refractive index and optical absorption", "method": {"name": "r²SCAN+rVV10 by independent particles, moved to HSE06's gap, without excitons, local fields, phonons or spin–orbit coupling", "program": "dft", "known_error": "In our tests on three crystals of molecules or rare-gas atoms the refractive index was 6 to 9% too high, partly because their relaxed cells are denser than the measured ones."}, "notes": ["The onsets rest on HSE06's gap, which is too narrow in such crystals, and leave out excitons, which lower a real edge and so take back much of that error, or reverse it. In our two tests, that gap lay 0.3 and 0.4 eV above the measured edge of absorption.", "The remaining notes are on the crystal's structure and ground state.", "In a crystal of molecules, the gap in r²SCAN+rVV10 was typically 35 to 45% narrower than by G₀W₀ in our tests."], "structure": {"cell": {"a": 12.834, "b": 10.785, "c": 7.547, "beta": 98.08}, "sites": [["C", "4a", 0, 0.038, 0], ["C", "4a", 0.0618, 0.276, 0.7391], ["C", "4a", 0.0674, 0.4247, 0.9833], ["C", "4a", 0.2232, 0.1138, 0.3701], ["C", "4a", 0.3025, 0.2034, 0.124], ["C", "4a", 0.3126, 0.4544, 0.4127], ["H", "4a", -0.0002, 0.0529, 0.4358], ["H", "4a", 0.0348, 0.1836, 0.6966], ["H", "4a", 0.035, 0.504, 0.9027], ["H", "4a", 0.0324, 0.3417, 0.633], ["H", "4a", 0.0485, 0.4357, 0.1186], ["H", "4a", 0.0744, 0.0842, 0.9904], ["H", "4a", 0.1528, 0.4248, 0.989], ["H", "4a", 0.1479, 0.277, 0.7559], ["H", "4a", 0.1486, 0.1623, 0.3281], ["H", "4a", 0.2185, 0.0216, 0.308], ["H", "4a", 0.2228, 0.2342, 0.0712], ["H", "4a", 0.2337, 0.1025, 0.5148], ["H", "4a", 0.2478, 0.4032, 0.3371], ["H", "4a", 0.2954, 0.4671, 0.55], ["H", "4a", 0.3189, 0.1179, 0.0545], ["H", "4a", 0.3168, 0.2572, 0.7283], ["H", "4a", 0.3175, 0.454, 0.8525], ["H", "4a", 0.3577, 0.2742, 0.0936], ["H", "4a", 0.3842, 0.0894, 0.7222], ["H", "4a", 0.474, 0.2404, 0.7883], ["H", "4a", 0.4931, 0.4766, 0.6419], ["B", "4a", 0.3945, 0.1999, 0.7008], ["P", "4a", 0.4097, 0.2369, 0.4592], ["N", "4a", 0.0269, 0.3065, 0.9098], ["N", "4a", 0.31, 0.184, 0.3163], ["N", "4a", 0.4121, 0.3896, 0.4089]], "relaxed_in": "r²SCAN+rVV10", "starting_structure": "a measured one from the Crystallography Open Database"}, "values": {"refractive_index_at_long_wavelengths": 1.6, "electronic_permittivity": 2.55, "refractive_index_at_589_nm": 1.61, "refractive_index_at_589_nm_by_polarisation": {"along b": 1.6, "at 6° from c": 1.61, "nearly perpendicular to the bc plane": 1.62}, "birefringence_at_long_wavelengths": 0.013, "birefringence_at_589_nm": 0.013, "abbe_number": 57, "onset_of_direct_absorption_at_1_per_μm_eV": 6.5, "onset_above_band_gap_eV": 0.33, "onset_of_direct_absorption_at_10_per_μm_eV": 7.01, "direct_absorption_at_589_nm_per_μm": 0, "efficiency_of_an_ideal_solar_cell_0.5_μm_thick_by_direct_absorption_percent": 0.0}, "ground_state": {"method": "r²SCAN+rVV10", "program": "dft", "energy_above_hull_meV_per_atom": 189, "magnetic_order": "none"}, "notes_on_the_results": {"notes": ["Every transition is moved up by 1.08 eV, which makes the least direct gap 6.22 eV, as in HSE06. The band gap in HSE06 is 6.17 eV, and without phonons nothing is absorbed between the two.", "The transition across r²SCAN+rVV10's least direct gap, at Γ, is weak: its Kane energy 2|p|²/m is 0.01 eV, as a mean over polarisations. The first transition at that point whose mean Kane energy is 1 eV or more lies 2.17 eV higher.", "Some polarisation reaches 1 per μm at 6.33 eV, and at 6.59 eV all of them do, a spread of 0.26 eV. The first polarisation lies at 18° from a and the last at 21° from c, 79° apart.", "Up to 13 eV, the mean ε₂, smoothed by 0.1 eV, has a peak of 2.5 at 9.5 eV.", "The remaining notes are on the crystal's structure and ground state.", "Its volume ends 7% smaller than in the measured structure from which it began. The calculation leaves out thermal and zero-point expansion."]}, "run_times": {"this_property": ["HSE06 single point with band energies (64 atoms, 12 k-points, bands at 5 k-points): 57 s on 16 vCPUs (Intel Xeon).", "r²SCAN+rVV10 single point with independent-particle optics (64 atoms, 30 k-points, 15-point k-mesh for the optics, 206 bands, k·p interpolation between the k-points): 88 s on 16 vCPUs (Intel Xeon).", "r²SCAN+rVV10 single point with independent-particle optics (64 atoms, 30 k-points, 1 k-point for the optics, 97 empty bands): 40 s on 16 vCPUs (Intel Xeon).", "Together these used 49 vCPU-minutes."]}}